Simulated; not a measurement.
{"formula": "BaMg2As2", "space_group": "P-3m1", "property": "point defect", "of": {"defect": "Ba vacancy"}, "method": {"name": "r²SCAN+rVV10 supercell at one k-point, searched from several starting structures in PBEsol, corrected for its size, and set against HSE06's band edges", "program": "VASP 6.6.1, with our DFT code for the band edges and the permittivity, and pydefect 0.10.1 for the correction", "known_error": "This sort of defect wasn't checked systematically, but donors' levels deeper than 0.1 eV were 0.4 eV from measured ones on average, and anion vacancies' 0.6 eV, and localised holes were up to 0.8 eV too deep; formation energies were 0.5 eV off for Schottky and Frenkel pairs, nearly all in halides, and a like calculation of neutral oxygen vacancies was 0.8 eV off."}, "notes": ["Charges from +4 to −2 were calculated, in a supercell of 50 atoms whose images lie 10.9 Å apart. There, at one mean-value k-point, away from Γ, VASP relaxed 23 defect structures with PBEsol, and then, with r²SCAN+rVV10, the best at each charge that the defect held. A relaxation stops, often at its first step in the second functional, once it is predicted to gain under 4 meV more in the first or 8 meV in the second, and that gain is counted. One that runs out of steps may have up to 50 meV left. The size correction (after Kumagai and Oba) uses a static permittivity of 13.5 to 15.6 by axis.", "At a charge of 0 or above, the vacancy's holes can bond the anions around it in many ways. So further starting structures brought those anions together, or moved one towards the empty site. The most promising new structures, if any, were also relaxed in r²SCAN+rVV10, and count where it finds them clearly lower. A still lower one isn't ruled out.", "Only the nearest neighbours are listed, so longer bonds may be left out.", "The remaining notes are on the crystal's structure and ground state.", "The gap in r²SCAN+rVV10 is typically 20 to 30% too narrow, by our tests."], "caution": "Some of these results are doubtful; see the notes after them.", "values": {"host_band_gap_eV": 1.67, "stable_charges": [0, -1, -2], "further_charges_may_be_stable": true, "transition_levels": [{"charges": "0/-1", "above_valence_band_eV": null, "below_conduction_band_eV": null}, {"charges": "-1/-2", "above_valence_band_eV": 0.51, "below_conduction_band_eV": 1.16}], "formation_energy_with_fermi_level_at_valence_band_top_eV": {"+2": 2.62, "0": null, "-1": 2.43, "-2": 2.94}, "formation_energy_with_fermi_level_in_mid_gap_eV": 1.27, "growth_for_these_energies": {"favours_the_defect": "most", "chemical_potentials_from_elements_at_0_K_eV": {"Ba": -3.13}, "in_equilibrium_with": ["solid Mg₃As₂ from the Materials Project", "solid MgAs₄ from the Materials Project"]}, "opposite_growth": {"chemical_potentials_from_elements_at_0_K_eV": {"Ba": -0.6}, "in_equilibrium_with": ["elemental Mg", "solid Ba₂MgAs₂ (structure by analogy)"], "adds_to_formation_energy_eV": 2.53}, "unpaired_electrons": {"-1": 1, "-2": 0}, "capture_of_a_carrier": {"charge_before": -1, "captures": "electron", "zero_phonon_line_eV": 1.16, "relaxation_energy_eV": 0.32, "mean_phonon_energy_meV": 26, "huang_rhys_factor": 12.4, "classical_barrier_to_nonradiative_capture_eV": 0.55, "emission_peak_if_radiative_eV": 0.84, "emission_width_at_300_K_eV": 0.31}}, "structure": {"cell": {"a": 4.47, "c": 7.724}, "sites": [["Ba", "1a", 0, 0, 0], ["Mg", "2d", "1/3", "2/3", 0.3772], ["As", "2d", "1/3", "2/3", 0.7265]], "relaxed_in": "r²SCAN+rVV10", "starting_structure": "a calculated one from the Materials Project"}, "ground_state": {"method": "r²SCAN+rVV10", "program": "our DFT code", "energy_above_hull_meV_per_atom": 0, "magnetic_order": "none"}, "notes_on_the_results": {"notes": ["Aligned by the mean electrostatic potential, HSE06's valence-band top lies 0.21 eV below r²SCAN+rVV10's, and its conduction-band bottom 0.11 eV above r²SCAN+rVV10's, whose gap is 1.35 eV with the supercell's settings. Unless it is said below, a deep level stays put while those edges move, so its depth changes by that edge's shift.", "The level (0/−1) isn't given: a further hole may well be held like the one before it, but this method can't show how deeply. At the level (−1/−2) the hole is localised on a pair of As that were 4.29 Å apart, though it is at the point of spreading. Its energy is taken from the orbital that it empties, in the distorted cell with that orbital filled, since r²SCAN would spread it out, and moves with the valence-band top from r²SCAN to HSE06. It isn't known whether the defect can turn positive.", "At a charge of −2, its 6 nearest As (at first 3.34 Å away) move about 0.05 Å outwards, and its 6 nearest Mg (at first 3.89 Å away) move about 0.05 Å inwards. At a charge of −1 the defect has the localised hole. It is shared by two As, which close from 4.29 to 4.04 Å and hold 34% and 33% of its orbital.", "At a charge of +2 it or the atoms near it can rearrange, but the best such structure that was found misses being stable by 0.23 eV where it comes nearest: one As atom nearby moves 2.7 Å, into the empty site, and then has 2 As at 2.59 Å and 1 Mg at 3.05 Å.", "At a charge of −1 the defect can capture an electron from the conduction-band bottom, which frees 1.16 eV. The atoms then move, and give 0.32 eV to phonons, so the emission peaks at 0.84 eV. Of that relaxation, 0.12 eV is the correction for the cell's size, mostly for the ions' polarisation beyond it. The motion and its forces are only those within the cell. By the forces that set off that motion, the phonons' mean energy is 26 meV, and so the Huang–Rhys factor is 12. That makes the band 0.21 eV wide at half its height in the cold, and 0.31 eV at 300 K. The two states' parabolas cross 0.55 eV up, which is the classical barrier to capture without light. Any error in HSE06's gap passes into these energies. For the capture's relaxation, the trapped hole's structure was relaxed again, with a looser limit on the hole's spread, until its atoms came to rest. It then has 65% of its orbital on its two leading atoms, and is bound as deeply. Its level and structure as given here, and the energy that is freed, are from before that last step. Stiff modes rule the phonons' mean energy, so the Huang–Rhys factor is a lower bound. In our tests in GaN, this method's emission peaks were 0.15 to 0.9 eV too low.", "These further numbers aren't settled. A state at a charge of 0 isn't counted, since this method can't put a further, loosely held hole on the same footing as the trapped first one. If it is counted, then by r²SCAN+rVV10's own states, at +4, +3, +2, +1, 0, −1 and −2, without the trapped one, (0/−1) lies 0.16 eV inside the valence band, and (+2/−1) lies 0.05 eV above the valence-band top. A carrier in a wide orbital is counted from its band edge there, and moves with it from r²SCAN to HSE06. The energy of so spread a hole depends on the cell. At its one k-point, the perfect crystal's highest filled level lies 0.31 eV below the valence-band top.", "These numbers aren't settled, and are only for information. With the Fermi level at the valence-band top, the formation energy came out at 2.39 eV or less at a charge of 0. A bound isn't a run's energy, but that of the next charge with a weakly bound carrier added.", "With the Fermi level at the valence-band top, the formation energy is 2.90 eV at a charge of +4 and 2.88 eV at +3. By these runs those charges are never stable, and in a larger cell the defect may not keep them.", "With the Fermi level less than 0.20 eV below the conduction-band bottom its energy is below zero, so it would form until it had pushed the Fermi level back."]}, "run_times": {"this_property": ["Our DFT code, r²SCAN single point, 2 runs (5 atoms): 5 s (75 k-points) and 10 s (375 k-points) on 4 vCPUs (AMD EPYC).", "Our DFT code, r²SCAN single point with band energies, 4 runs (5 atoms): from 6 s (75 k-points, bands at 12 k-points) to 11 s (75 k-points, bands at 68 k-points) on 4 vCPUs (AMD EPYC), summing to 33 s.", "Our DFT code, HSE06 single point with band energies (5 atoms, 144 k-points, bands at 1 k-point): 24 s on 16 vCPUs (AMD EPYC).", "Our DFT code, r²SCAN DFPT Γ-point phonons, permittivity and Born charges with their ground state (5 atoms, 144 k-points, 320-point k-mesh for the density and further k-points of its own for the field's response): 25 s on 16 vCPUs (AMD EPYC).", "pydefect, finite-size charge corrections, 34 runs: 2 to 5 s each on 4 vCPUs, summing to 79 s.", "Its runs, timed or not, include those on the perfect crystal, and any on an element, but not those behind its hull of competing phases."]}}